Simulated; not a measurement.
{"formula": "CsAuI2Br2", "space_group": "P2_1/c", "property": "Mössbauer parameters", "of": {"nucleus": "197Au"}, "method": {"name": "r²SCAN+rVV10", "program": "dft", "known_error": "Those of linear gold(I) were 11 to 38% too small, and those of square-planar gold(III) up to 1.9 mm/s off, most of all where the measured one is near zero."}, "notes": ["Spin–orbit coupling is left out, which can move the gradients at and beside Au and I. In our tests it moved some heavy elements' by next to nothing, and Bi's in Bi₂Se₃ by over half.", "The remaining notes are on the crystal's structure and ground state.", "In our tests on compounds of Rh, Ir, Pd, Pt or Au with oxygen or a halogen, the gap in r²SCAN+rVV10 was typically 30 to 50% narrower than HSE06's, which may itself be too wide.", "With spin–orbit coupling a gap in r²SCAN+rVV10 is usually too narrow, so it needn't be nearer the real one than the gap without."], "structure": {"cell": {"a": 7.645, "b": 6.5, "c": 10.535, "beta": 119.97}, "sites": [["Cs", "2a", 0, 0, 0], ["Au", "2d", 0.5, 0, 0.5], ["I", "4e", 0.4482, 0.1845, 0.8231], ["Br", "4e", 0.1312, 0.524, 0.8876]], "relaxed_in": "r²SCAN+rVV10", "starting_structure": "a calculated one, made by putting other elements into a structure from the Materials Project or the Crystallography Open Database and relaxing it with the learned potential PET-OMat"}, "values": {"sites": {"Au": {"isomer_shift_mm_per_s": null, "quadrupole_splitting_mm_per_s": 0.83, "Vzz_1e21_V_per_m2": 7.75, "asymmetry": 0.3, "Vzz_axis": "at 89° to its shortest bond (to Br)"}}}, "ground_state": {"method": "r²SCAN+rVV10", "program": "dft", "energy_above_hull_meV_per_atom": 7, "magnetic_order": "none"}, "notes_on_the_results": {"notes": ["The parameters are for atoms at rest. Velocities are for the γ ray of 77.3 keV. The splitting has the sign of eQVzz, for the ground level's tabulated quadrupole moment Q of +547 mb (Stone, IAEA, INDC(NDS)-0833, 2021).", "At Au the isomer shift comes out as +0.64 mm/s.", "By Löwdin's projections in the DFT code, Au's d orbitals hold 9.45 electrons, and dxy + dx²−y² − (dxz + dyz)/2 − dz² is −0.43, with z along the axis of Vzz. These counts move charge from anions to cations, so they compare only between sites with like neighbours, and to about 0.03 electron. A positive imbalance makes Vzz more positive, but uneven p orbitals, which aren't counted, often outweigh it.", "The isomer shift is against a source in Pt, from the density at the nucleus by a straight line that is fitted to the measured shifts of 12 sites. It misses those by nearly a fifth of their range, so the shift isn't given as a value."]}, "run_times": {"this_property": ["r²SCAN+rVV10 single point with electric field gradients (12 atoms, 80 k-points): 52 s on 4 vCPUs (Intel Xeon).", "r²SCAN+rVV10 single point (12 atoms, 80 k-points): 27 s on 16 vCPUs (Intel Xeon).", "Together these used 11 vCPU-minutes."]}}